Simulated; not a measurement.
{"material": "rutile TiO₂ with 2 In for Ti and 2 Ta for Ti in 8 formula units, in the lowest arrangement found, stress-free", "wanted": "its energy against competing phases", "series": ["rutile TiO₂ with 2 M for Ti and 2 Ta for Ti in 8 formula units, in the lowest arrangement found, stress-free: M changes", "rutile TiO₂ with 2 In for Ti in 8 formula units, made neutral, in the lowest arrangement found, stress-free: what makes it neutral changes", "rutile TiO₂ with 2 In for Ti and 2 M for Ti in 8 formula units, in the lowest arrangement found, stress-free: M changes", "rutile TiO₂ with n times 1 In for Ti and 1 Ta for Ti, in the lowest arrangement found, stress-free: the share changes"], "method": "Plane-wave PAW DFT in VASP 6.6.1 (a patched build, r10), at 0 K and without spin, in a neutral periodic cell, Ti₄In₂Ta₂O₁₆. It has a cutoff of 600 eV, mostly the GW potentials, a correction for Pulay stress, and 16 k-points, moved a quarter of a step off Γ. The learned potential PET-MAD relaxed all 30 distinct arrangements of the added and missing atoms. It then searched for distortions from 204 shaken starts, and PBEsol relaxed its lowest 6 minima and went on from the lowest. The arrangements had two searches, of which the second and longer favoured symmetric ones, and replaced the first only if PBEsol put it 3 meV per formula unit lower. As the cell repeats, its added Ta and In atoms form endless sheets of sites under 4.7 Å apart. Each functional relaxed the atoms and the lattice itself, and went on downhill wherever a vibration at Γ was unstable, alone or with a strain, whose stiffness was taken from the learned potential. So only distortions with this cell's period were tried. Each other phase has its own search and relaxations, in a cell and on a k-mesh of its own. The α-PbO₂-type cell had no test of its vibrations in DFT. HSE06's energies are for the r²SCAN+rVV10 structures, as PBEsol's on a fine k-mesh plus the hybrid's change from it on a coarse one.", "definitions": "A formula unit is that of the undoped host, TiO₂, with its share of any added or missing atoms. Energies have no zero-point or thermal part, and no surfaces. A cell's framework is the bonds of the cations on Ti's sites, up to 1.3 times each one's mean length. The cell counts as its phase while it keeps most of the ideal framework's bonds, gains few others, and keeps roughly its shape, so it may be tilted, distorted, or rebuilt around a dopant. Coordinations are Hoppe's effective ones.", "known_errors": ["Against measurements, where the first method is judged by marks that were set beforehand.", "The enthalpy from undoped rutile to anatase, brookite and α-PbO₂-type TiO₂, in r²SCAN+rVV10, PBEsol, the LDA and HSE06: 3 changes are off by 169%, 287%, 240% and 305% of their mean size (mark 50%); the sign is right in 0, 0, 0 and 0 of 3 (mark 100%). That misses.", "Every method here puts undoped anatase, brookite and α-PbO₂-type TiO₂ below rutile, though all three are measured to lie above it.", "In four cases, finer k-meshes moved these energies by up to 1.5 meV per formula unit (6% of that difference), and HSE06's by up to 4 meV (1% of that one).", "A doped cell is one arrangement, and not an average over them. So the arrangement, and the cell's shape, can decide the sign of a change, and of a trend with the share.", "The learned potential slightly favours polar forms. Of the first 135 cells that were searched again from another seed, two ended lower, by 1 and 4 meV per formula unit. "], "the anatase phase's energy over the rutile one's, in meV per formula unit": {"r²SCAN+rVV10": 47.6, "PBEsol": -19.0, "LDA": 11.1, "HSE06": -52.2, "methods_agree_on_the_sign": "no"}, "the α-PbO₂-type phase's energy over the rutile one's, in meV per formula unit": {"r²SCAN+rVV10": -100.7, "PBEsol": -88.7, "LDA": -98.3, "HSE06": -83.4, "methods_agree_on_the_sign": "yes"}, "changes": {"from": "rutile TiO₂, stress-free", "the anatase phase's energy over the rutile one's, in meV per formula unit": {"r²SCAN+rVV10": 51.9, "PBEsol": 43.8, "LDA": 45.7, "HSE06": 39.1, "methods_agree_on_the_sign": "yes"}, "the α-PbO₂-type phase's energy over the rutile one's, in meV per formula unit": {"r²SCAN+rVV10": -74.1, "PBEsol": -66.3, "LDA": -69.8, "HSE06": -77.2, "methods_agree_on_the_sign": "yes"}}, "each_phase_in_r²SCAN+rVV10": {"rutile": {"space_group": "Ima2", "a_b_c_A": [4.703, 4.703, 3.071], "volume_per_formula_unit_A3": 33.95, "mean_bond_A_and_coordination": {"Ti": [1.949, 5.6], "Ta": [1.981, 5.9], "In": [2.137, 6.0]}, "framework's_bonds": {"ideal": 48, "lost": 0, "new": 0}, "largest_shift_from_an_ideal_site_A": 0.18, "HSE06_gap_eV": 3.86}, "anatase": {"space_group": "P-1", "a_b_c_A": [3.867, 3.865, 10.055], "volume_per_formula_unit_A3": 37.56, "mean_bond_A_and_coordination": {"Ti": [1.957, 5.8], "In": [2.118, 5.9], "Ta": [1.968, 5.7]}, "framework's_bonds": {"ideal": 48, "lost": 0, "new": 0}, "largest_shift_from_an_ideal_site_A": 0.26, "HSE06_gap_eV": 3.82}, "α-PbO₂-type": {"space_group": "P-1", "a_b_c_A": [4.664, 5.665, 5.031], "volume_per_formula_unit_A3": 33.23, "mean_bond_A_and_coordination": {"In": [2.154, 5.9], "Ta": [1.97, 5.6], "Ti": [1.934, 5.3]}, "framework's_bonds": {"ideal": 48, "lost": 0, "new": 0}, "largest_shift_from_an_ideal_site_A": 0.23, "HSE06_gap_eV": 4.59}}, "run_times": ["a search with the learned potential PET-MAD, 3 runs (24 atoms): 115 to 120 s each on 16 vCPUs (AMD EPYC, Intel Xeon).", "a search with the learned potential PET-MAD, 3 runs (24 atoms): 144 to 245 s each on 32 vCPUs (AMD EPYC).", "PBEsol relaxation in VASP, 21 runs (24 atoms): 77 to 1,103 s each on 16 vCPUs (AMD EPYC, Intel Xeon).", "PBEsol forces on displaced atoms in VASP, 7 runs (24 atoms): 796 to 1,715 s each on 16 vCPUs (AMD EPYC, Intel Xeon).", "r²SCAN+rVV10 relaxation in VASP, 4 runs (24 atoms): 454 to 1,374 s each on 16 vCPUs (AMD EPYC).", "PBEsol permittivity and Born charges by perturbation theory in VASP, 3 runs (24 atoms): 794 to 4,438 s each on 16 vCPUs (AMD EPYC, Intel Xeon).", "r²SCAN+rVV10 forces on displaced atoms in VASP, 7 runs (24 atoms): 569 to 1,439 s each on 16 vCPUs (AMD EPYC).", "r²SCAN+rVV10 relaxation under constant forces in VASP, 2 runs (24 atoms): 1,445 to 1,767 s each on 16 vCPUs (AMD EPYC).", "r²SCAN+rVV10 levels on a fine mesh in VASP (24 atoms): 628 s on 16 vCPUs (Intel Xeon).", "PBEsol relaxation under constant forces in VASP (24 atoms): 485 s on 16 vCPUs (AMD EPYC).", "PBEsol levels on a fine mesh in VASP, 4 runs (24 atoms): 321 to 485 s each on 16 vCPUs (AMD EPYC, Intel Xeon).", "LDA relaxation in VASP, 3 runs (24 atoms): 123 to 762 s each on 16 vCPUs (AMD EPYC).", "LDA forces on displaced atoms in VASP, 4 runs (24 atoms): 301 to 1,155 s each on 16 vCPUs (AMD EPYC, Intel Xeon).", "LDA permittivity and Born charges by perturbation theory in VASP (24 atoms): 1,655 s on 16 vCPUs (Intel Xeon).", "LDA relaxation under constant forces in VASP (24 atoms): 289 s on 16 vCPUs (Intel Xeon).", "LDA levels on a fine mesh in VASP (24 atoms): 466 s on 16 vCPUs (AMD EPYC).", "HSE06 single point in VASP, 3 runs (24 atoms): 1,280 to 2,955 s each on 32 vCPUs (AMD EPYC, Intel Xeon).", "dielectric-dependent hybrid single point in VASP (24 atoms): 796 s on 32 vCPUs (AMD EPYC)."]}